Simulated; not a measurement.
{"formula": "CaZnGe2O6", "space_group": "C2/c", "property": "Seebeck coefficient against doping and temperature", "of": {"carriers": "electrons"}, "method": {"name": "Boltzmann equation at a constant relaxation time, on HSE06's bands with spin–orbit coupling, as our own script fitted them to its levels and r²SCAN's", "program": "The DFT code and BoltzTraP2 26.3.1"}, "notes": ["BoltzTraP2 interpolated the bands from 182 k-points that symmetry leaves distinct, and misses further points near the edges by about 2 meV.", "Each mass is that of one parabolic band with as many electrons and the same conductivity or Seebeck coefficient.", "The values without an axis are for grains of all orientations side by side. In so low a symmetry the axes are the conductivity's principal ones, which are found anew at each doping and temperature.", "While one sign of carrier conducts, the coefficient depends on how the relaxation time changes with energy, and not on its length. The second set of values has scattering in proportion to the density of states, which in doped crystals missed measurements by more, nearly always falling short, and sometimes had the wrong sign.", "The highest power factor is sought among the dopings of 10¹⁷ to 10²¹ per cm³ that give the coefficient the carriers' own sign, and leave the Fermi level within 0.5 eV of the gap.", "Doping only moves the Fermi level in the static crystal's bands, which is crude at 10²¹ per cm³. Phonon drag and polarons are left out, and whether the crystal can be so doped or so heated isn't calculated.", "The remaining notes are on the crystal's structure and ground state.", "The gap in r²SCAN is typically 20 to 30% too narrow, by our tests."], "caution": "Some of these results are doubtful; see the notes after them.", "structure": {"cell": {"a": 10.173, "b": 8.958, "c": 5.434, "beta": 105.26}, "sites": [["Ca", "4e", 0, 0.1956, 0.25], ["Zn", "4e", 0, 0.5916, 0.25], ["Ge", "8f", 0.2157, 0.0986, 0.7732], ["O", "8f", 0.1085, 0.4076, 0.1343], ["O", "8f", 0.1372, 0.2631, 0.6564], ["O", "8f", 0.1413, 0.0294, 0.0153]], "relaxed_in": "r²SCAN", "starting_structure": "a measured one from the Crystallography Open Database"}, "values": {"net_doping_per_cm3": [1e+18, 1e+19, 1e+20, 1e+21], "seebeck_coefficient_microvolt_per_K": {"300 K": [-361, -175, -51, null], "600 K": [-451, -258, -96, null], "900 K": [-505, -309, -133, null]}, "seebeck_coefficient_with_scattering_by_density_of_states_microvolt_per_K": {"300 K": [-312, -134, -31, null], "600 K": [-402, -211, -63, null], "900 K": [-454, -260, -92, null]}, "seebeck_coefficient_by_axis_microvolt_per_K": {"best conducting": {"300 K": [-361, -175, -51, null], "600 K": [-451, -258, -96, null], "900 K": [-505, -309, -133, null]}, "second": {"300 K": [-361, -175, -51, null], "600 K": [-452, -258, -97, null], "900 K": [-506, -310, -134, null]}, "third": {"300 K": [-361, -175, -51, null], "600 K": [-451, -257, -96, null], "900 K": [-505, -309, -133, null]}}, "conductivity_over_relaxation_time_1e18_per_ohm_m_s": {"300 K": [0.078, 0.77, 7.2, null], "600 K": [0.075, 0.75, 7.1, null], "900 K": [0.073, 0.73, 7.0, null]}, "conductivity_over_relaxation_time_by_axis_1e18_per_ohm_m_s": {"best conducting": {"300 K": [0.08, 0.8, 7.5, null], "600 K": [0.078, 0.77, 7.4, null], "900 K": [0.076, 0.75, 7.2, null]}, "second": {"300 K": [0.078, 0.78, 7.3, null], "600 K": [0.076, 0.76, 7.2, null], "900 K": [0.074, 0.74, 7.1, null]}, "third": {"300 K": [0.074, 0.73, 6.9, null], "600 K": [0.072, 0.71, 6.8, null], "900 K": [0.07, 0.69, 6.6, null]}}, "fermi_level_above_the_conduction_band_bottom_eV": {"300 K": [-0.04, 0.03, 0.21, null], "600 K": [-0.14, -0.01, 0.2, null], "900 K": [-0.26, -0.07, 0.18, null]}, "conductivity_mass_in_electron_masses": {"300 K": [0.36, 0.37, 0.39, null], "600 K": [0.37, 0.38, 0.4, null], "900 K": [0.39, 0.39, 0.4, null]}, "seebeck_mass_in_electron_masses": {"300 K": [0.36, 0.36, 0.37, null], "600 K": [0.36, 0.36, 0.37, null], "900 K": [0.36, 0.37, 0.37, null]}, "highest_power_factor_over_relaxation_time_1e10_W_per_m_K2_s": {"300 K": 2.5, "600 K": 6.9, "900 K": 12}, "doping_at_that_power_factor_per_cm3": {"300 K": 2e+19, "600 K": 5e+19, "900 K": 1e+20}, "seebeck_coefficient_at_that_power_factor_microvolt_per_K": {"300 K": -130, "600 K": -132, "900 K": -136}, "gap_of_these_bands_eV": 4.5}, "ground_state": {"method": "r²SCAN", "program": "dft", "energy_above_hull_meV_per_atom": 10, "magnetic_order": "none"}, "notes_on_the_results": {"notes": ["The bands are r²SCAN's, corrected by a fit to HSE06's own levels at 50 k-points. Near the edges the fit misses a point that is left out of it by about 10 meV, on average.", "The bands have a gap of 4.50 eV, against a gap of 3.29 eV in r²SCAN with spin–orbit coupling.", "Within 0.3 eV of their bottom, the conduction bands have minima at Γ (one valley). Near the valence band's top the fit misses one of HSE06's own levels by 27 meV.", "A null Seebeck coefficient at one doping is where the Fermi level would lie over 0.5 eV beyond the gap, which wasn't calculated."], "on_the_method": {"known_error": "In our only tests with gaps over 1 eV in r²SCAN, on three oxides and TiCoSb, whose gaps reach 2.2 eV, it fell short of all 14 measured coefficients, typically by a third."}}, "run_times": {"this_property": ["r²SCAN+SOC single point with band energies, 6 runs (20 atoms, 45 k-points): from 15 s (bands at 8 k-points) to 47 s (bands at 74 k-points) on 16 vCPUs (AMD EPYC), summing to 3.2 min.", "Gaussian-process model of a hybrid's correction to the bands, 4 runs: 1 to 2 s each on 4 vCPUs (AMD EPYC), summing to 7 s.", "HSE06+SOC single point with band energies, 4 runs (20 atoms, 18 k-points, light settings): from 2.3 min (bands at 9 k-points) to 3.4 min (bands at 12 k-points) on 16 vCPUs (AMD EPYC), summing to 11 min.", "BoltzTraP2, band interpolation and Boltzmann transport (20 atoms, 11 bands, 182 irreducible k-points): 4 s on 4 vCPUs (AMD EPYC).", "BoltzTraP2, band interpolation and search for valleys (20 atoms, 11 bands, 182 irreducible k-points): 2 s on 4 vCPUs (AMD EPYC).", "Together these used 3.7 vCPU-hours."]}}